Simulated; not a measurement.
{"formula": "Ca4SbAs2", "space_group": "I-42d", "property": "optical response and colour of a metal", "method": {"name": "r²SCAN+rVV10", "program": "dft", "known_error": "In our tests on 21 metals, its reflectance near 633 nm missed the measured one by 4 percentage points in the median, but by 19 to 28 in copper, TiN and AuAl₂, and in an earlier test by 38 in VN."}, "notes": ["The spectrum is that of independent particles, without local fields or spin–orbit coupling. The free electrons' damping isn't calculated, but taken as 0.1 eV. The transitions between bands are smeared by 0.1 eV, and their lifetimes, which would smooth peaks and dips, are left out.", "A reflectance is a flat surface's at normal incidence, and the colour is that of its mirror reflection in daylight. They and ε are means over polarisations. The film is free-standing and has that mean ε, and the sunlight is AM1.5G. The sphere is far smaller than the wavelength, and a value for a range is a mean over photon energy.", "The lowest plasmon is taken as the first energy at which ε₁ rises through zero with an ε₂ under 2, or under 5 if that zero is sharp. The strongest peak of energy loss can lie far higher. Over 8 eV ε₁ often grazes zero, so the plasmon can be many eV wide, and another zero could have counted. Its energy hasn't been tested against measurement."], "values": {"unscreened_plasma_energy_of_free_electrons_eV": 1.9, "polarisation_of_plasmon_and_onset": "none, as they are those of the mean ε", "lowest_plasmon_eV": 13.88, "interband_onset_eV": null, "reflectance_percent": {"450 nm": 37, "550 nm": 27, "633 nm": 18, "650 nm": 17}, "permittivity_at_633_nm": {"ε1": 6.1, "ε2": 0.37}, "interband_ε2": {"0.5 eV": 43, "0.75 eV": 13, "1 eV": 5.7, "1.25 eV": 4.9, "1.5 eV": 1.9, "2 eV": 0.3, "3 eV": 12, "5 eV": 9.5}, "colour_CIELAB": {"L*": 58, "a*": -5, "b*": -15, "C*": 16}, "sunlight_absorbed_by_an_opaque_piece_percent": 69, "daylight_through_a_10_nm_film_percent": 74, "width_of_hyperbolic_range_eV": 0.0, "absorption_of_a_small_sphere_in_water_um2_per_um3": {"400 to 700 nm": 5.1, "700 to 1350 nm": 14}, "mean_interband_ε2_from_800_to_2500_nm": 10}, "structure": {"cell": {"a": 9.116, "c": 8.986}, "sites": [["Ca", "16e", 0.0734, 0.1732, 0.3113], ["Sb", "4a", 0, 0, 0], ["As", "8d", 0.3726, 0.25, 0.125]], "relaxed_in": "r²SCAN+rVV10", "starting_structure": "a calculated one from the Alexandria database"}, "ground_state": {"method": "r²SCAN+rVV10", "program": "dft", "energy_above_hull_meV_per_atom": 57, "magnetic_order": "none"}, "notes_on_the_results": {"notes": ["The mean ε₁ first rises through zero at 0.27 eV, but with an ε₂ of 49 that is too damped to count as a plasmon. The lowest zero that is sharp, or has little loss, is the plasmon at 13.88 eV.", "Up to 8 eV, the mean ε₂ of the transitions between bands has local peaks of 11 at 3.0 eV and 9.6 at 5.0 eV. It is already over 1 at 0.3 eV, the lowest energy that is looked at, so no onset is given. But it falls under 1 higher up. Counting only energies below 5 eV, it stays there longest from 1.70 eV, and that stretch ends at 2.30 eV. A clear window, in which it stays under 1 just above the plasmon, is looked for only where the plasmon lies under 5 eV.", "At 633 nm, depending on the polarisation, it reflects 19% across c and 17% along c, a contrast of 2 points.", "Between 0.5 and 5 eV, a small sphere of it in water absorbs with its most prominent peak at 1.36 eV, where its cross-section for each volume is 21 μm² per μm³ and ε is −0.93 + 4.6i for the polarisation that absorbs most. By 5 eV that cross-section has risen further, to 42. The sphere's plasmon needs ε₁ near −3.5 and a small ε₂.", "From 5.24 eV to 5.45 eV, ε₁ is negative for one polarisation and positive for another, and that is the widest of several such stretches. But to count as hyperbolic it has to be larger in size than ε₂ in both, and no such range is 0.05 eV wide. Within that stretch it comes nearest at 5.32 eV, where ε is −0.46 + 8.7i across c and 0.44 + 8.9i along c."]}, "run_times": {"this_property": ["r²SCAN+rVV10 single point with independent-particle optics (14 atoms, 192 k-points, 229 bands, k·p interpolation between the k-points): 4.1 min on 4 vCPUs (Intel Xeon)."]}}